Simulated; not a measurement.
{"formula": "Ba2InSbSe5", "space_group": "Cmc2_1", "property": "point defect", "of": {"defect": "K on Ba's site", "site": ["Ba", "4a", 0, 0.1297, 0.3788]}, "method": {"name": "HSE06 supercell at one k-point, with the atoms held where r²SCAN+rVV10 left them after a search in PBEsol, and corrected for its size", "program": "VASP 6.6.1, with our DFT code for the band gap and the permittivities, and pydefect 0.10.1 for the correction"}, "notes": ["Only the nearest neighbours are listed, so longer bonds may be left out.", "A shallow level's depth isn't the hybrid's own, since the model takes its mass and permittivity from the study in r²SCAN.", "The remaining notes are on the crystal's structure and ground state.", "Without spin–orbit coupling, a narrow gap in r²SCAN+rVV10 of a compound of Sb, Te, Hg or Tl can be too wide as well as too narrow."], "caution": "Some of these results are doubtful; see the notes after them.", "values": {"host_band_gap_eV": 1.48, "stable_charges": [0, -1], "transition_levels": [{"charges": "0/-1", "above_valence_band_eV": 0.0, "below_conduction_band_eV": 1.48, "kind": "shallow acceptor"}]}, "structure": {"cell": {"a": 4.304, "b": 19.022, "c": 13.157}, "sites": [["Ba", "4a", 0, 0.1134, 0], ["Ba", "4a", 0, 0.1297, 0.3788], ["In", "4a", 0, 0.4393, 0.2418], ["Sb", "4a", 0, 0.218, 0.6658], ["Se", "4a", 0, 0.0439, 0.6306], ["Se", "4a", 0, 0.2836, 0.0252], ["Se", "4a", 0, 0.3104, 0.3213], ["Se", "4a", 0, 0.3545, 0.687], ["Se", "4a", 0, 0.4963, 0.9121]], "relaxed_in": "r²SCAN+rVV10", "starting_structure": "a measured one from the Crystallography Open Database"}, "ground_state": {"method": "r²SCAN+rVV10", "program": "our DFT code", "energy_above_hull_meV_per_atom": 0, "magnetic_order": "none"}, "notes_on_the_results": {"notes": ["By its imaginary polar vibration the perfect crystal would distort at 0 K, and these numbers are for the undistorted form.", "Charges from +1 to −1 were calculated, in a supercell of 54 atoms whose images lie 11.5 Å apart. There, at one mean-value k-point, away from Γ, VASP relaxed eleven defect structures with PBEsol, and then, with r²SCAN+rVV10, the best at each charge that the defect held. A relaxation stops, often at its first step in the second functional, once it is predicted to gain under 4 meV more in the first or 8 meV in the second, and that gain is counted. One that runs out of steps may have up to 50 meV left. The size correction (after Kumagai and Oba) uses a static permittivity taken as 15 to over 200 by axis. In our DFT code's perturbation theory with r²SCAN a polar vibration is imaginary, at 38i cm⁻¹, so the crystal has no static permittivity of its own, and that vibration is taken as real and very soft. Of two sites it is on the one that is lowest at a charge of −1, by 0.01 eV in PBEsol. Its other charges were started only there, and on another site its levels may differ.", "VASP then ran HSE06 on two of the defect's structures and on the perfect cell, with the atoms held. Those are the states that were stable in r²SCAN or might become so, and the hybrid hasn't tested any other charge. The valence-band top is the perfect cell's highest level, moved by r²SCAN's step from its k-point to the true top, and the gap of 1.5 eV is HSE06's by our DFT code. These values leave out spin–orbit coupling, which narrows the ground state's gap by 0.03 eV.", "As the Fermi level rises through the gap, the defect's charge goes from 0 to −1. (0/−1) is shallow: no deeper state of its hole was found, and a hydrogen-like model with a calculated band mass of 0.6 free-electron masses binds it by under 0.01 eV. No positive state was found to be stable in the gap.", "Counting from the valence-band top, the study from r²SCAN+rVV10's energies, in the same gap, has (0/−1) shallow, under 0.01 eV from the valence-band top by a hydrogen-like model.", "At a charge of −1, it has 8 Se at 3.25 to 3.74 Å, where Ba had 8 Se at 3.25 to 3.69 Å.", "In HSE06 some of the charge is in a band at a charge of 0, so that state is left out.", "These further numbers aren't settled. A state at a charge of 0 isn't counted, since some of the charge is in a band. If it is counted, then by HSE06's own states, at 0 and −1, (0/−1) lies 0.01 eV inside the valence band. The energy of so spread a hole depends on the cell. At its one k-point, the perfect crystal's highest filled level lies 0.19 eV below the valence-band top, and the hole gains up to 0.08 eV by exchange with itself."], "on_the_method": {"known_error": "Only two deep acceptors' levels were checked, which were 0.06 and 0.13 eV deeper than measured."}}, "run_times": {"this_property": ["Our DFT code, r²SCAN single point, 2 runs (18 atoms): 50 s (20 k-points) and 2.4 min (80 k-points) on 4 vCPUs (Intel Xeon).", "Our DFT code, r²SCAN single point with band energies, 2 runs (18 atoms, 20 k-points): 12 s (bands at 21 k-points) and 18 s (bands at 49 k-points) on 16 vCPUs (AMD EPYC).", "Our DFT code, r²SCAN single point with band energies (18 atoms, 20 k-points, bands at 17 k-points): 2.0 min on 4 vCPUs (Intel Xeon).", "Our DFT code, HSE06 single point with band energies (18 atoms, 40 k-points, bands at 2 k-points): 6.8 min on 32 vCPUs (AMD EPYC).", "Our DFT code, r²SCAN single point with band energies (18 atoms, 60 k-points, bands at 4 k-points): 43 s on 4 vCPUs (AMD EPYC).", "Our DFT code, r²SCAN DFPT Γ-point phonons, permittivity and Born charges with their ground state (18 atoms, 40 k-points, further k-points of its own for the field's response): 3.2 min on 16 vCPUs (AMD EPYC).", "Our DFT code, r²SCAN DFPT Γ-point phonons with their ground state (18 atoms, 120 k-points): 3.2 min on 16 vCPUs (AMD EPYC).", "pydefect, finite-size charge corrections, 14 runs: 2 to 4 s each on 4 vCPUs, summing to 46 s.", "Its runs, timed or not, include those on the perfect crystal, and the semilocal search for the defect's structures."]}}